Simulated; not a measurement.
{"formula": "LiPd", "space_group": "P-6m2", "property": "Bader charges", "method": {"name": "r²SCAN, with Bader's analysis of the density", "program": "our DFT code", "known_error": "In our tests on over 100 crystals, our DFT code's and VASP's mean charges of an element differed by 0.01 e in the median, and by about 0.3 e at most, in perchlorates, where our DFT code's match a calculation with all the electrons."}, "notes": ["A Bader charge is not an oxidation state: in a salt it's usually smaller, and in an alloy it also counts how the atoms share the space.", "Our own script averages the atoms' charges, and gives any maximum of the density on a bond between two like atoms of a non-metal or metalloid to those atoms.", "Electrons between the atoms, as in an electride, count as an atom's unless the density has a maximum there."], "structure": {"cell": {"a": 2.772, "c": 4.123}, "sites": [["Li", "1a", 0, 0, 0], ["Pd", "1d", "1/3", "2/3", 0.5]], "relaxed_in": "r²SCAN", "starting_structure": "a measured one from the Crystallography Open Database"}, "values": {"mean_charges_e": {"Li": 0.85, "Pd": -0.85}, "mean_basin_volumes_Å3": {"Li": 3.4, "Pd": 24.1}}, "ground_state": {"method": "r²SCAN", "program": "our DFT code", "energy_above_hull_meV_per_atom": 0, "magnetic_order": "none"}, "run_times": {"this_property": ["Our DFT code, r²SCAN single point with Bader charges (2 atoms, 9,216 k-points): 8 s on 4 vCPUs (AMD EPYC)."]}}